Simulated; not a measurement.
{"formula": "SrNi2Zn", "space_group": "R3m", "property": "plasma frequency and Fermi velocity", "method": {"name": "r²SCAN", "program": "The DFT code and BoltzTraP2 26.3.1", "known_error": "In our tests on 28 metals, its plasma frequencies missed the measured ones by 13% in the median and were mostly too high, most of all in the magnets Fe and FeSn, at 1.7 and 2.6 times the measured."}, "notes": ["BoltzTraP2 interpolated the bands from 1887 irreducible k-points. The sums over the Fermi surface are at 300 K, without spin–orbit coupling. The plasma frequency is Drude's, unscreened. All electrons are taken to have one mean free path λ, which isn't calculated. Correlations that make electrons heavier are left out."], "caution": "The crystal's structure or ground state is in some doubt; see the notes after the results.", "structure": {"cell": {"a": 4.111, "c": 15.828}, "sites": [["Sr", "3a", 0, 0, 0], ["Ni", "3a", 0, 0, 0.1875], ["Ni", "3a", 0, 0, 0.504], ["Zn", "3a", 0, 0, 0.8124]], "relaxed_in": "r²SCAN", "starting_structure": "a calculated one from the Alexandria database"}, "values": {"plasma_frequency_eV": 4.26, "rms_fermi_velocity_1e5_m_per_s": 4.47, "resistivity_times_mean_free_path_1e-16_ohm_m2": 12.7, "lowest_plasma_frequency_eV": 2.48, "highest_plasma_frequency_eV": 4.91, "resistivity_times_mean_free_path_along_best_axis_1e-16_ohm_m2": 9.61, "resistivity_times_mean_free_path_along_worst_axis_1e-16_ohm_m2": 36.0}, "ground_state": {"method": "r²SCAN", "program": "dft", "energy_above_hull_meV_per_atom": 36, "magnetic_order": "none", "kind_of_order_is_decided_in_this_method": false}, "notes_on_the_results": {"notes": ["The plasma frequency is 4.91 eV in the ab plane and 2.48 along c, with a root mean square of 4.26. On their own k-mesh, these sums have 0.67 states per eV and atom at the Fermi level.", "The resistivity times λ is 9.61 × 10⁻¹⁶ Ω m² in the ab plane and 36.0 along c, with a harmonic mean of 12.7.", "The remaining notes are on the crystal's structure and ground state.", "The crystal lies 36 meV per atom above another structure of this formula, one from OQMD in space group R-3m.", "The magnetic order is undecided, since the lowest states are too close to rank with confidence."]}, "run_times": {"this_property": ["r²SCAN single point with band energies, 5 runs (4 atoms, 675 k-points): from 12 s (bands at 133 k-points) to 32 s (bands at 320 k-points) on 4 vCPUs (AMD EPYC), summing to 1.7 min.", "r²SCAN single point with band energies, 2 runs (4 atoms, 675 k-points): 11 s (bands at 1,887 k-points) and 14 s (bands at 786 k-points) on 16 vCPUs.", "BoltzTraP2, band interpolation and Boltzmann transport, 4 runs (4 atoms, 3 bands): from 4 s (264 irreducible k-points) to 23 s (1,887 irreducible k-points) on 4 vCPUs (AMD EPYC), summing to 39 s.", "Together these used 16 vCPU-minutes."]}}